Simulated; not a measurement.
{"formula": "TlAg2TaS4", "space_group": "Ama2", "property": "electric field gradients and quadrupole couplings", "method": {"name": "r²SCAN+rVV10", "program": "dft", "known_error": "In our tests on 74 crystals, 83 quadrupole couplings of various elements lay typically 10% from the measured ones, and within 25% four times in five, though small ones can be far off."}, "notes": ["The gradients are for atoms at rest. Vzz is the tensor's principal value of largest size. A coupling is the size of eQVzz/h, for the isotope's tabulated quadrupole moment Q (Stone, IAEA, INDC(NDS)-0833, 2021). A site's number counts its element's sites in the structure's order.", "Spin–orbit coupling is left out, which can move the gradients at and beside Tl and Ta. In our tests it moved some heavy elements' by next to nothing, and Bi's in Bi₂Se₃ by over half.", "We haven't compared a gradient at Tl with measurement, so the known error doesn't cover it.", "The remaining notes are on the crystal's structure and ground state.", "r²SCAN+rVV10 puts Cu's and Ag's filled d levels too high, so such a compound's gap is typically 0.6 to 1.1 eV too narrow, and can close.", "With spin–orbit coupling a gap in r²SCAN+rVV10 is usually too narrow, so it needn't be nearer the real one than the gap without."], "caution": "Some of these results are doubtful; see the notes after them.", "values": {"sites": {"Tl": {"Vzz_1e21_V_per_m2": -8.23, "asymmetry": 0.28}, "Ag1": {"Vzz_1e21_V_per_m2": -6.86, "asymmetry": 0.84}, "Ag2": {"Vzz_1e21_V_per_m2": -5.46, "asymmetry": 0.39}, "Ta": {"Vzz_1e21_V_per_m2": -4.75, "asymmetry": 0.04, "isotope": "181Ta", "quadrupole_coupling_size_MHz": 364, "highest_NQR_line_MHz": 78.1}, "S1": {"Vzz_1e21_V_per_m2": 5.25, "asymmetry": 0.09, "Vzz_axis": "towards a neighbouring Ag", "isotope": "33S", "quadrupole_coupling_size_MHz": 8.81, "highest_NQR_line_MHz": 4.41}, "S2": {"Vzz_1e21_V_per_m2": 4.87, "asymmetry": 0.2, "Vzz_axis": "at 89° to its shortest bond (to Ta)", "isotope": "33S", "quadrupole_coupling_size_MHz": 8.18, "highest_NQR_line_MHz": 4.12}, "S3": {"Vzz_1e21_V_per_m2": 3.76, "asymmetry": 1.0, "isotope": "33S", "quadrupole_coupling_size_MHz": 6.31, "highest_NQR_line_MHz": 3.64}}}, "structure": {"cell": {"a": 7.49, "b": 19.193, "c": 5.927}, "sites": [["Tl", "4b", 0.25, 0.192, 0], ["Ag", "4a", 0, 0, 0.2154], ["Ag", "4b", 0.25, 0.3731, 0.157], ["Ta", "4b", 0.25, 0.3807, 0.6545], ["S", "4b", 0.25, 0.2796, 0.4536], ["S", "4b", 0.25, 0.478, 0.4229], ["S", "8c", -0.0043, 0.3793, 0.8758]], "relaxed_in": "r²SCAN+rVV10", "starting_structure": "a calculated one from the Open Quantum Materials Database"}, "ground_state": {"method": "r²SCAN+rVV10", "program": "dft", "energy_above_hull_meV_per_atom": 43, "magnetic_order": "none"}, "notes_on_the_results": {"notes": ["By Löwdin's projections, S1's p orbital along the axis of Vzz holds 1.52 electrons, and the two across it 1.55 each on average; S2's p orbital along the axis of Vzz holds 1.55 electrons, and the two across it 1.57 each on average; S3's p orbital along the axis of Vzz holds 1.54 electrons, and the two across it 1.55 each on average. These counts move charge from anions to cations, so they compare only between sites with like neighbours, and to about 0.03 electron. In our tests an imbalance of under 0.2 electron followed the gradient poorly.", "Where the asymmetry is near 1, Vzz's sign and axis say little."]}, "run_times": {"this_property": ["r²SCAN+rVV10 single point with electric field gradients (16 atoms, 120 k-points): 25 s on 16 vCPUs (Intel Xeon).", "r²SCAN+rVV10 single point (16 atoms, 120 k-points): 31 s on 16 vCPUs (Intel Xeon).", "Together these used 15 vCPU-minutes."]}}